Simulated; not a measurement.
{"formula": "RbK5O2Cl2", "space_group": "Amm2", "property": "effective masses", "method": {"name": "r²SCAN+rVV10 without spin–orbit coupling or phonons, as the bare bands' conductivity masses, averaged over each edge's carriers at 300 K", "program": "The DFT code and BoltzTraP2 26.3.1", "known_error": "In our tests against HSE06 with spin–orbit coupling, r²SCAN's mean masses were 8% off for the electrons of 12 semiconductors and 13% off for the holes of nine, which were mostly too light."}, "notes": ["A carrier's mass is the harmonic mean over directions.", "The distance to the next band is the least at one k-point, among the states within 0.1 eV of the edge.", "The remaining notes are on the crystal's structure and ground state.", "The gap in r²SCAN+rVV10 is typically 20 to 30% too narrow, by our tests."], "values": {"electron_mass_mₑ": 0.44, "electron_masses_by_direction_mₑ": {"along b": 0.42, "along c": 0.43, "along a": 0.46}, "electron_density_of_states_mass_mₑ": 0.43, "effective_density_of_conduction_states_at_300_K_per_cm3": 7e+18, "conduction_bottom_at": "Γ", "distance_to_the_next_conduction_band_eV": 1.78, "hole_mass_mₑ": 1.9, "hole_masses_by_direction_mₑ": {"along b": 0.77, "along a": 6.5, "along c": 11}, "hole_density_of_states_mass_mₑ": 3.8, "effective_density_of_valence_states_at_300_K_per_cm3": 1.8e+20, "valence_top_at": "Γ", "distance_to_the_next_valence_band_eV": 0.0}, "structure": {"cell": {"a": 5.219, "b": 10.276, "c": 9.992}, "sites": [["Rb", "2a", 0, 0, 0], ["K", "2a", 0, 0, 0.3758], ["K", "4d", 0, 0.1868, 0.6992], ["K", "4e", 0.5, 0.2435, 0.4479], ["O", "4d", 0, 0.239, 0.4483], ["Cl", "2b", 0.5, 0, 0.2003], ["Cl", "2b", 0.5, 0, 0.7275]], "relaxed_in": "r²SCAN+rVV10", "starting_structure": "a calculated one, made by putting other elements into a structure from the Materials Project or the Crystallography Open Database and relaxing it with the learned potential PET-OMat"}, "ground_state": {"method": "r²SCAN+rVV10", "program": "dft", "energy_above_hull_meV_per_atom": 38, "magnetic_order": "none"}, "run_times": {"this_property": ["r²SCAN+rVV10 single point with band energies, 2 runs (10 atoms, 48 k-points): 10 s (bands at 13 k-points) and 18 s (bands at 45 k-points) on 4 vCPUs (Intel Xeon).", "r²SCAN+rVV10 single point with band energies, 4 runs (10 atoms, 48 k-points): from 10 s (bands at 320 k-points) to 23 s (bands at 262 k-points) on 16 vCPUs (Intel Xeon), summing to 65 s.", "BoltzTraP2, band interpolation and Boltzmann transport (10 atoms, 6 bands, 541 irreducible k-points): 15 s on 4 vCPUs (Intel Xeon).", "Together these used 20 vCPU-minutes."]}}